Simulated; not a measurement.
{"property": "capture of carriers at a defect's level", "host": "monoclinic HfO₂", "formula": "HfO2", "space_group": "P2_1/c", "defect": "Sc on a site of Hf next to Y on a site of Hf", "symbol": "Sc_Hf–Y_Hf", "level": "(0/-1)", "series": ["Capture at the levels of Sc_Hf–Y_Hf in monoclinic HfO₂", "Capture at the (0/-1) level of Sc_Hf in monoclinic HfO₂, alone and with a neighbouring defect", "Capture at the (0/-1) level of Y_Hf in monoclinic HfO₂, alone and with a neighbouring defect"], "method": "Every value is calculated by DFT, and not measured, in our plane-wave PAW DFT code. Each is under its method's name: the screened hybrid HSE06; DD-r²SCAN, which is r²SCAN with a share of 1/ε∞ = 0.22 of unscreened exact exchange; the middle-range hybrid HISS; or plain r²SCAN, whose gap is too narrow. The cell has 144 sites, on r²SCAN's lattice, with one mean-value k-point and smooth cutoffs centred on 510 eV (HSE06 and HISS) and 540 eV (DD-r²SCAN and r²SCAN). Each charge's start came from a search of many sites, shapes and spins in r²SCAN and HSE06, on an earlier build. HSE06 relaxed those starts. To find two states that a downhill path joins, one charge's structure is then given the other charge and relaxed. Each method relaxed both states at those spins, and followed each along the line through the minima, with closed shells kept unpolarised. Lower electronic states were searched for at both minima's structures, and not at the other points. The points take a looser SCF tolerance than the default, which moved a test's energy by under 0.2 meV. Where the carrier leaves its orbital on the defect, the difference of the two curves is extended as a straight line. Levels have Kumagai and Oba's correction (Phys. Rev. B 89, 195205), and count from that method's own band edges. The ions beyond the cell are added, as a second vibration that a point charge displaces, to the relaxation energies, Huang–Rhys factors, light, barriers and cross-sections. Cross-sections follow Alkauskas, Yan and Van de Walle (Phys. Rev. B 90, 075202), on each method's anharmonic curves. All take HSE06's electron–phonon coupling with the bands within 26 meV of the edge, uncorrected for the cell's charge, and a point charge's Sommerfeld factor at HSE06's harmonic mean mass. That analysis is by our own code. There is no spin–orbit coupling, dispersion term, vibrational entropy or narrowing of the gap by vibrations.", "lab_check": {"result": "This kind missed most of the marks that were set before it was compared with measurements. Only its levels passed. The figures are HSE06's, mostly for Si, Ge and GaN, and no gate oxide or silicon nitride was checked.", "levels": "Passed in HSE06 and DD-r²SCAN, and missed in the other two. 55 of 57 were found, and missed by 0.13 eV on average (10% of the gap), and by up to 0.67. DD-r²SCAN's missed by 0.13, HISS's by 0.18 and r²SCAN's by 0.28. Differences within a host missed by 0.14 eV, which is 90% of their mean size, though those over 0.2 eV had the right sign in 93% of pairs. The only three in oxides (Ga₂O₃ and ZnO) were all about 0.4 eV too shallow (34 to 71% of their depth). HSE06's gaps of GaN and AlN are 8% too narrow, and the other hybrids' 5 to 16% too wide. Oxides' gaps may be further off.", "relaxation_energies": "Missed. 20 were too large by 0.17 eV on average (53% of the measured mean), as an offset and not a factor, and the other hybrids' were larger still. In GaN about 0.07 eV of that comes from how the measured ones are defined. Changes within a host were good to 28%, and those over 0.1 eV had the right sign in 96% of pairs. Ten phonon energies were 37% too low, largely as they leave out the ions beyond the cell.", "light": "Missed. All 16 energies were too low, by 0.45 eV on average (17%; DD-r²SCAN's missed by 12% and HISS's by 11%) and by up to 1.3 in ZnO, though changes over 0.2 eV within a host all had the right sign. Ten widths in GaN were within 11% on average, but their order was unreliable.", "cross_sections": "Missed badly. 30 of 44 got a value. The 16 that release under three times their relaxation energy were off by a median factor of 10, and by up to 10⁵. The other 14 were off by a median factor of about 6,000, and by up to 10¹⁰ or more, nearly all too low, as were all 7 at attractive centres.", "barriers": "Missed. The cross-sections' own had a value for only 11, which missed by 0.02 eV on average, or as much as their size. Of the 16 classical barriers on the curves, 8 were under 0.1 eV, and the rest were 0.12 to 2.3 eV. So a high barrier or a small cross-section here doesn't show that the real capture is slow."}, "known_error": "A random sample, of 69 levels of 25 defects, was repeated in HSE06 in a cell about twice as large, at one k-point. In gaps over 2 eV the levels moved by 0.3% of the gap on average, the relaxation energies by 1.5% of their mean and the barriers by 5% of theirs. In narrower gaps those were 1.3%, 7% and 27%, the last mostly in a few cases. Cross-sections typically moved under twofold, but at worst by over 10⁵ (in Ge). By the later, fuller set of those repeats, about one in nine distances between the minima, and one in seven Huang–Rhys factors, moved by 10% or more. Searching 26 crossings in all coordinates changed their barriers by about 20% of their mean, and lowered 5 by over 0.1 eV. In a small cell, VASP's HSE06 repeated 172 sums of the two relaxation energies to 0.3% of their mean in the wider gaps, and to 0.5% in the narrower. In one more it ended in another electronic state, and was 55% higher. A barrier that rests on an extended curve is rough. Searching 61 defects again, with three times the random moves, found a lower state at 7 of their 183 stable charges (4%).", "definitions": "Q is the mass-weighted distance along the straight line from the higher charge's minimum (x = 0) to the lower's (x = 1). A charge's relaxation energy is its energy at the other's structure above its own minimum. Its phonon energy is from the cell's curvature along Q about that minimum, and its Huang–Rhys factor counts the phonons in its relaxation. A barrier on the curves is the least classical energy at which the two states meet, with the carrier at its band's edge. Tunnelling or a crossing off the line can make a real activation energy far lower, and a repulsive centre's field adds to it. Marcus's is (released − λ)²/4λ, for the mean relaxation energy λ, where the two are within twofold. A capture is inverted if it releases more than the final charge's relaxation energy. Light's energies are vertical ones, between the level and that band's edge. They're given where they lie in the gap and both charges keep the carrier on the defect, and don't show that it glows. A width is at half height, for a Gaussian. It takes one vibration along the line for all those in the cell, and so is narrower than they would give wherever soft and stiff ones both take part. A cross-section is for direct capture by many phonons alone, into one final structure, and is the coefficient over √(3kT/m), with the density-of-states mass. It leaves out capture through excited or hydrogen-like states, other vibrations, Auger capture and light, so a real one can be far larger. The carrier is taken to be in its band, though many oxides trap holes by themselves. A host's atom between the sites, with an empty site beside it, has sometimes just swung aside by about 1 Å, with its bonds whole. A small v is a vacancy.", "notes_with_values_in_HSE06_unless_they_name_another_method": ["In this host HSE06 traps a hole with no defect, about 0.11 eV from its band's edge. So a defect binds one only by as much as its level is deeper than that.", "Some of these results are doubtful; see the notes after them."], "band_gap_eV": {"HSE06": 5.72, "DD-r²SCAN": 6.58, "HISS": 6.58, "r²SCAN": 4.59}, "level_above_valence_band_eV": {"HSE06": 1.65, "DD-r²SCAN": 1.83, "HISS": 2.14, "r²SCAN": 0.45}, "distance_between_the_minima_u½Å": {"HSE06": 6.03, "DD-r²SCAN": 6.04, "HISS": 6.06, "r²SCAN": 6.4}, "longest_move_of_an_atom_Å": {"HSE06": 0.89, "DD-r²SCAN": 0.89, "HISS": 0.89, "r²SCAN": 0.91}, "part_of_each_relaxation_energy_from_ions_beyond_the_cell_eV": 0.28, "states": [{"charge": 0, "net_spin_μB": 0, "structure_in_HSE06": "One Sc lies on a 7-fold site of Hf, with 7 O at 2.06 to 2.28 Å. One Y lies on a 7-fold site of Hf, with 7 O at 2.16 to 2.36 Å. Those two atoms are 3.45 Å apart. Of the host's other atoms, these have drawn together: O–O from 2.79 to 1.45 Å. Of the host's other atoms, these have drawn apart: Hf–O from 2.14 to 3.12 Å.", "relaxation_is_a_rough_one_from_an_extended_curve_in": "HISS and r²SCAN", "relaxation_energy_eV": {"HSE06": 2.51, "DD-r²SCAN": 2.68, "HISS": 3.76, "r²SCAN": 3.63}, "phonon_energy_meV": {"HSE06": 82, "DD-r²SCAN": 81, "HISS": 87, "r²SCAN": 72}, "Huang_Rhys_factor": {"HSE06": 31.0, "DD-r²SCAN": 33.0, "HISS": 43.0, "r²SCAN": 50.0}}, {"charge": -1, "net_spin_μB": 1, "structure_in_HSE06": "One Sc lies on a 7-fold site of Hf, with 7 O at 2.05 to 2.29 Å. One Y lies on a 7-fold site of Hf, with 7 O at 2.16 to 2.35 Å. Those two atoms are 3.43 Å apart.", "relaxation_energy_eV": {"HSE06": 4.02, "DD-r²SCAN": 4.31, "HISS": 4.47, "r²SCAN": 4.03}, "phonon_energy_meV": {"HSE06": 36, "DD-r²SCAN": 36, "HISS": 37, "r²SCAN": 36}, "Huang_Rhys_factor": {"HSE06": 110.0, "DD-r²SCAN": 110.0, "HISS": 120.0, "r²SCAN": 110.0}}], "electron_capture": {"reaction": "Sc_Hf–Y_Hf(0) + e⁻ → Sc_Hf–Y_Hf(-1)", "centre": "neutral", "energy_released_eV": {"HSE06": 4.07, "DD-r²SCAN": 4.75, "HISS": 4.44, "r²SCAN": 4.13}, "barrier_rests_on_an_extended_curve_in": "HSE06, DD-r²SCAN and HISS", "barrier_on_the_curves_eV": {"HSE06": 0.0, "DD-r²SCAN": 0.01, "HISS": 0.01, "r²SCAN": 0.0}, "Marcus's_barrier_eV": {"HSE06": 0.05, "DD-r²SCAN": 0.11, "HISS": 0.01, "r²SCAN": 0.01}, "emitted_light_eV": {"HSE06": 0.05, "DD-r²SCAN": 0.44, "r²SCAN": 0.1}, "no_cross_section": "No usable electron–phonon coupling was obtained."}, "hole_capture": {"reaction": "Sc_Hf–Y_Hf(-1) + h⁺ → Sc_Hf–Y_Hf(0)", "centre": "attractive", "energy_released_eV": {"HSE06": 1.65, "DD-r²SCAN": 1.83, "HISS": 2.14, "r²SCAN": 0.45}, "barrier_rests_on_an_extended_curve_in": "r²SCAN", "Marcus's_barrier_eV": {"HSE06": 0.2, "DD-r²SCAN": 0.2, "HISS": 0.24, "r²SCAN": 0.74}, "absorbed_light_that_frees_the_carrier_eV": {"HSE06": 5.67, "DD-r²SCAN": 6.14, "r²SCAN": 4.49}, "doubts_on_the_cross_section": "The coupling was taken at a minimum beyond the stretch over which the curves follow one orbital, so it may be another orbital's. An attractive centre often captures much faster through its hydrogen-like states.", "direct_multiphonon_cross_section_at_300_K_cm²": {"HSE06": 1.2e-20, "DD-r²SCAN": 1.6e-20, "HISS": 2.7e-22, "r²SCAN": 1.2e-24}, "its_range_among_the_hybrids_in_decades": 1.8, "in_HSE06": {"coupling_eV_per_u½Å": 0.036, "coupling_taken_at": "Sc_Hf–Y_Hf(0)", "Sommerfeld_factor_at_300_K": 15.0, "coefficient_at_300_K_cm³_per_s": 8.1e-14, "cross_section_cm²": {"150 K": "under 1e-24", "450 K": 2.2e-18}, "its_activation_energy_near_300_K_eV": 0.4}}, "agreement_between_methods": {"the_level_lies": {"in the gap's lower half": "HSE06, DD-r²SCAN, HISS and r²SCAN"}, "the_lower_barrier_on_the_curves_is": {"the electron's": "HSE06, DD-r²SCAN, HISS and r²SCAN"}, "the_electron's_capture_is": {"inverted": "HSE06, DD-r²SCAN and r²SCAN", "not inverted": "HISS"}, "the_hole's_capture_is": {"not inverted": "HSE06, DD-r²SCAN, HISS and r²SCAN"}, "range_of_λ_among_the_hybrids_as_percent_of_its_mean": 23}, "atoms_in_HSE06": {"orbital_that_takes_the_carrier": "By Löwdin's projections at x = 0.5 and one k-point, which can make like atoms differ, it has 40% on O9 (mostly p) and 33% on O3 (mostly p), and 5% on the half of the atoms that is furthest from the defect.", "bonds_and_near_distances_that_change_most_Å_from_0_to_-1": ["O3–O9 1.446 → 2.735", "Hf2–O3 3.117 → 2.135", "Hf3–O3 3.001 → 3.816", "Hf4–O3 2.216 → 2.012", "O4–Sc1 2.126 → 2.284", "Hf2–O13 2.038 → 2.165"], "columns": "atom | place at x = 0, in Å from the defect's middle | move to x = 1, in Å | moments at x = 0 and 1, in μB | Bader charges likewise", "nearest_atoms": ["Sc1 | 1.05 -1.36 0.21 | 0.11 0.14 -0.06 | 0.00 0.00 | 2.16 2.18", "Y1 | -1.05 1.36 -0.21 | -0.03 0.01 0.01 | 0.00 0.00 | 2.27 2.26", "O1 | 2.86 -2.27 0.52 | 0.03 0.00 0.01 | 0.00 0.01 | -1.36 -1.36", "O2 | 0.42 -2.71 -1.22 | 0.04 0.02 -0.01 | 0.00 0.00 | -1.40 -1.40", "O3 | 2.25 0.35 0.40 | 0.05 0.01 -0.89 | 0.00 0.03 | -0.73 -1.34", "O4 | 0.01 -2.76 1.42 | 0.02 0.01 -0.01 | 0.00 0.00 | -1.40 -1.40", "O5 | -0.33 -0.14 1.34 | 0.02 0.02 -0.01 | 0.00 0.04 | -1.42 -1.40", "O6 | -2.88 0.28 -0.57 | -0.05 0.04 0.03 | 0.00 0.00 | -1.37 -1.37", "O7 | -2.30 3.01 0.53 | 0.00 0.03 0.00 | 0.00 0.00 | -1.36 -1.36", "O8 | 0.24 -0.17 -1.46 | -0.20 -0.01 -0.02 | 0.00 0.00 | -1.41 -1.41", "O9 | 2.18 -0.14 1.76 | -0.18 -0.27 0.36 | 0.00 0.76 | -0.76 -0.85", "O10 | -1.86 2.10 -2.20 | -0.02 0.01 0.00 | 0.00 0.00 | -1.36 -1.36", "O11 | 0.57 2.59 -1.29 | -0.03 0.02 0.02 | 0.00 0.00 | -1.42 -1.42", "O12 | 0.08 2.54 1.46 | -0.01 -0.01 0.02 | 0.00 0.00 | -1.41 -1.41", "Hf1 | 3.68 -1.64 2.34 | 0.02 -0.02 0.03 | 0.00 0.01 | 2.75 2.75", "Hf2 | 1.49 1.07 -2.54 | 0.06 -0.08 0.15 | 0.00 0.00 | 2.74 2.77", "Hf3 | 0.63 1.06 2.83 | -0.02 0.01 0.03 | 0.00 0.00 | 2.77 2.76", "Hf4 | 4.09 1.46 -0.13 | -0.10 -0.04 -0.10 | 0.00 0.00 | 2.76 2.76", "O13 | 0.87 2.47 -3.88 | 0.03 -0.02 0.04 | 0.00 0.00 | -1.39 -1.41", "O14 | 1.51 0.19 4.53 | -0.09 0.14 0.17 | 0.00 0.01 | -1.37 -1.36", "O15 | 2.37 2.15 3.13 | 0.05 -0.12 -0.07 | 0.00 0.05 | -1.36 -1.34"]}, "curves_in_HSE06": {"columns": "x | Q in u½Å | the cell's energy in eV above its own minimum, of Sc_Hf–Y_Hf(0) | of Sc_Hf–Y_Hf(-1). Brackets mark a point that the curve leaves out, as one charge's electrons are changing their state there or before it, and a dash one that wasn't obtained.", "points": ["-0.25 | -1.49 | 2.663 | –", "-0.20 | -1.18 | 1.449 | –", "-0.14 | -0.84 | 0.630 | –", "-0.10 | -0.58 | 0.268 | (4.484)", "0.00 | 0.00 | 0.000 | (3.734)", "0.12 | 0.75 | 0.278 | 2.474", "0.25 | 1.51 | 0.851 | 1.455", "0.38 | 2.26 | 1.466 | 0.846", "0.50 | 3.02 | 1.964 | 0.509", "0.62 | 3.77 | 2.240 | 0.318", "0.75 | 4.53 | (2.306) | 0.184", "0.88 | 5.28 | (2.255) | 0.064", "1.00 | 6.03 | (2.227) | 0.000", "1.20 | 7.24 | (2.539) | 0.297", "1.27 | 7.69 | (2.863) | 0.624", "1.39 | 8.37 | (3.675) | 1.446", "1.49 | 8.98 | (4.881) | 2.662"]}, "host_crystal": {"primitive_cell_Å": ["5.1136 0.0000 -0.0068", "0.0000 5.1816 0.0000", "-0.8647 0.0000 5.2237"], "supercell_matrix": [[-1, 2, -1], [1, 2, 1], [2, -1, -1]], "nearest_image_Å": 12.4, "means_over_directions_in_r²SCAN": {"optical_permittivity": 4.55, "static_permittivity": 17.6, "mean_longitudinal_optical_phonon_meV": 83}, "masses_of_one_band_and_valley_in_HSE06": {"electron": {"density_of_states": 1.6, "harmonic_mean": 1.3}, "hole": {"density_of_states": 3.1, "harmonic_mean": 2.7}}}, "notes_on_the_results": {"notes_with_values_in_HSE06_unless_they_name_another_method": ["At the other charge's structure Sc_Hf–Y_Hf(0) has a lower electronic state than the one whose values are given: by 0.72 eV in HSE06 (net spin 0 μB) and 0.96 eV in DD-r²SCAN (net spin 0 μB).", "This Sc_Hf–Y_Hf(-1) lies 0.03 eV above the lowest that was found at that charge. The level between the two charges' lowest states is at 1.62 eV from the valence band's edge.", "Sc_Hf–Y_Hf(-1) is never the lowest charge (a negative U), by at least 0.43 eV: 0 and -2 are equal at 1.18 eV from the valence band's edge.", "In HSE06 the relaxation energy of Sc_Hf–Y_Hf(0) is from a calculated point that the curves leave out, where the carrier has partly spread. The extended curve passes above it, at 3.14 eV, since the spreading lowers that point and the extension can overshoot.", "In HSE06, DD-r²SCAN and HISS the carrier changes its orbital on the defect between the minima. The curves keep to one orbital, so barriers beyond that change are less sure.", "In HSE06, DD-r²SCAN, HISS and r²SCAN an atom moves by over 0.6 Å, so one straight vibration describes the change only roughly.", "In DD-r²SCAN the relaxation energy of Sc_Hf–Y_Hf(0) is from a calculated point that the curves leave out, where the carrier has partly spread. The extended curve passes above it, at 3.39 eV, since the spreading lowers that point and the extension can overshoot."]}, "run_times": ["HSE06 relaxation and search for lower electronic states in our DFT code, 3 runs (144 atoms): 29 to 74 s each on one H100.", "HSE06 in our DFT code: both charges' relaxations, the points of both curves, and the searches for lower electronic states (144 atoms): 330 s on one H100.", "HSE06 relaxation of the perfect supercell, and band edges in the primitive cell, in our DFT code (144 atoms): 19 s on one H200.", "HSE06 electron–phonon couplings with the band edges in our DFT code (144 atoms): 72 s on one H100.", "DD-r²SCAN in our DFT code: both charges' relaxations, the points of both curves, and the searches for lower electronic states (144 atoms): 471 s on one H100.", "DD-r²SCAN relaxation of the perfect supercell, and band edges in the primitive cell, in our DFT code (144 atoms): 17 s on one H200.", "HISS in our DFT code: both charges' relaxations, the points of both curves, and the searches for lower electronic states (144 atoms): 416 s on one H100.", "HISS relaxation of the perfect supercell, and band edges in the primitive cell, in our DFT code (144 atoms): 49 s on one H200.", "r²SCAN in our DFT code: both charges' relaxations, the points of both curves, and the searches for lower electronic states (144 atoms): 2,176 s on 32 vCPUs (AMD EPYC 9755).", "r²SCAN relaxation of the perfect supercell, and band edges in the primitive cell, in our DFT code (144 atoms): 20 s on 32 vCPUs (AMD EPYC)."]}